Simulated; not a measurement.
{"formula": "MnCoIrSi", "space_group": "F-43m", "property": "magnetic moments under pressure", "method": {"name": "r²SCAN, from cells of slightly less and more volume with the shape and atoms relaxed, at 0 K", "program": "dft", "known_error": "In our tests of r²SCAN on three strongly magnetic metals, the net moment's fall with pressure was within 12% of the measured one in two of them, but three times too small in YFe₂, and in 29 crystals whose d ln m/d ln V was 1 or more, another meta-GGA found no magnetic order in half, and typically differed by a factor of two in the rest."}, "notes": ["The values leave out spin–orbit coupling.", "The remaining notes are on the crystal's structure and ground state.", "r²SCAN can give a metal moments that are too large, or that the real one lacks, and can choose the wrong order."], "structure": {"cell": {"a": 5.826}, "sites": [["Mn", "4a", 0, 0, 0], ["Co", "4c", 0.25, 0.25, 0.25], ["Ir", "4d", 0.75, 0.75, 0.75], ["Si", "4b", 0.5, 0.5, 0.5]], "relaxed_in": "r²SCAN", "starting_structure": "a calculated one from the Open Quantum Materials Database"}, "values": {"log_moment_slope_with_log_volume": 0.29, "hydrostatic_bulk_modulus_GPa": 240}, "ground_state": {"method": "r²SCAN", "program": "dft", "energy_above_hull_meV_per_atom": 0, "magnetic_order": "ferromagnetic"}, "notes_on_the_results": {"notes": ["With 2% less and more volume (steps of 0.02 in ln V), and the shape and atoms relaxed, in the same magnetic order, the pressure changes by +5.03 and −4.56 GPa, which is a bulk modulus of 240 GPa.", "The integral of the spin density's size, which is 1.39 μB per atom, changes by −0.58% when squeezed and by +0.60% when stretched, so d ln m/d ln V is 0.29. The net moment doesn't change."]}, "run_times": {"this_property": ["r²SCAN relaxation in a fixed cell, 3 runs (4 atoms, 16×16×16 k-mesh, spin-polarised, 1 step): 8 to 10 s each on 16 vCPUs (AMD EPYC), summing to 27 s."]}}